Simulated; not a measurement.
{"material": "amorphous Al₀.₈Si₀.₂O₁.₆ on monolayer WSe₂", "family": "amorphous insulators on monolayer channels", "design": {"channel": "WSe2", "host": "Al", "guest": "Si", "share": 0.2, "nitrogen": 0}, "what": "one cell of amorphous Al₀.₈Si₀.₂O₁.₆", "formula": "Al36O72Si9", "method": "Quenched from the melt with the learned potential PET-MAD, which also gave the vibrations, and relaxed with its cell in r²SCAN (our DFT code). The gap with vibrations is from one snapshot, so its difference from the gap at rest is noisy. A gap is at Γ. It passes over one filled level for every 20 anions, and up to as many empty ones that are spread over fewer than ten atoms. Our DFT code is version 0.2.0, and VASP is version 6.6.1, in our patched build r10. PET-MAD gives forces in two ways, as the gradient of its energy and by a quicker direct prediction, which needn't agree with it. This cell was quenched with the gradient, and the glasses in the method's own check against measurements with the direct forces. The optical permittivity is from r²SCAN in VASP.", "check_against_measurements": {"summary": "This method failed its check, against 20 barriers for holes by photoemission on MoS₂ and WS₂ of one or more layers. A change of insulator was 1.31 eV off (root mean square), where 0.5 was allowed and predicting no change gives 1.28. The values were 1.0 eV off, and the worst, one each of TiO₂ and ZnO, 2.5 eV. Three changes of channel on silica were 0.95 eV off, against 0.57. Six conduction edges by internal photoemission were from 0.4 eV too low to 1.4 eV too high. These figures are from before hydrogen was tethered to the anions in the melt. The channel's gap, which the barrier for electrons subtracts, is unchecked, as are the density, the permittivity and the bonds.", "properties": {}}, "caveats": ["By our own rule, a cell is partly crystallised if its cations' strongest Bragg peak is over half a perfect crystal's. Glassy ones have 0.15 to 0.4 of it, and some lie between.", "The hybrid's gaps of these glasses can miss those of real films by about 2 eV either way. Silica's is 9.9 eV against a measured 8.9 (Afanas'ev and Stesmans, 2000)."], "quench_ps": 13.8, "partly_crystallised": false, "density_g_cm3": 2.569, "optical_permittivity_zz": 2.421, "gap_ev": {"r2scan": 4.646, "hse06": 5.751, "dielectric_dependent_pbe0": 8.155, "dielectric_dependent_pbe0_with_vibrations": 8.1}, "cations": {"Al": {"anions_around": 4.361, "median_bond_angstrom": 1.794}, "Si": {"anions_around": 4.0, "median_bond_angstrom": 1.619}}, "largest_force_left_ev_angstrom": 0.034, "structure_from_learned_potential": {"lattice_angstrom": [[11.599, 0.0, 0.0], [0.0, 11.599, 0.0], [0.0, 0.0, 11.599]], "sites_fractional": [["O", 0.3562, 0.5251, 0.0428], ["O", 0.1577, 0.3321, 0.3305], ["O", 0.7927, 0.7413, 0.9407], ["O", 0.108, 0.2996, 0.0188], ["Al", 0.4459, 0.6927, 0.5055], ["O", 0.2943, 0.5391, 0.287], ["O", 0.0205, 0.0997, 0.9358], ["Al", 0.8312, 0.5802, 0.1967], ["Al", 0.8025, 0.9788, 0.6388], ["Al", 0.4116, 0.3628, 0.0537], ["O", 0.6164, 0.077, 0.1306], ["Al", 0.5785, 0.0136, 0.8143], ["Al", 0.0045, 0.619, 0.417], ["O", 0.274, 0.8945, 0.7829], ["Al", 0.8988, 0.486, 0.5846], ["O", 0.2852, 0.4751, 0.7599], ["Al", 0.6979, 0.7773, 0.2944], ["Al", 0.432, 0.6397, 0.9743], ["Al", 0.9386, 0.3148, 0.7709], ["Al", 0.121, 0.3242, 0.1746], ["O", 0.7649, 0.5484, 0.5586], ["O", 0.8567, 0.0735, 0.534], ["O", 0.7572, 0.2584, 0.2513], ["O", 0.7206, 0.6858, 0.4098], ["Al", 0.3875, 0.8447, 0.8682], ["Al", 0.2386, 0.5277, 0.1414], ["O", 0.8241, 0.9728, 0.08], ["O", 0.0231, 0.8724, 0.2323], ["O", 0.796, 0.8747, 0.5266], ["O", 0.4257, 0.204, 0.0573], ["O", 0.0922, 0.2655, 0.7934], ["Al", 0.7918, 0.7176, 0.5451], ["O", 0.4822, 0.3967, 0.6674], ["Si", 0.2076, 0.9592, 0.6817], ["Si", 0.4404, 0.8784, 0.3256], ["O", 0.498, 0.1631, 0.54], ["Al", 0.3008, 0.6164, 0.7317], ["Al", 0.9158, 0.2054, 0.5718], ["O", 0.8853, 0.5372, 0.0615], ["O", 0.5568, 0.8143, 0.291], ["O", 0.3923, 0.7816, 0.0151], ["O", 0.3652, 0.7634, 0.3823], ["O", 0.6824, 0.038, 0.916], ["O", 0.5334, 0.7935, 0.5594], ["O", 0.4702, 0.1189, 0.7899], ["Al", 0.5277, 0.1899, 0.1693], ["Si", 0.6924, 0.9977, 0.0476], ["O", 0.9494, 0.6963, 0.8112], ["O", 0.279, 0.0696, 0.6274], ["O", 0.0573, 0.5547, 0.9158], ["O", 0.4435, 0.9787, 0.42], ["O", 0.6145, 0.8717, 0.0586], ["Si", 0.526, 0.0959, 0.4208], ["Al", 0.1752, 0.7264, 0.5747], ["Si", 0.0447, 0.7452, 0.1851], ["O", 0.9899, 0.4932, 0.7074], ["Si", 0.884, 0.2167, 0.2852], ["O", 0.1489, 0.6575, 0.7149], ["O", 0.2891, 0.3589, 0.1656], ["O", 0.8742, 0.3415, 0.6281], ["O", 0.6169, 0.3889, 0.4221], ["Al", 0.6053, 0.8373, 0.6754], ["Al", 0.6732, 0.7291, 0.0339], ["O", 0.7958, 0.8877, 0.3015], ["Al", 0.7911, 0.9934, 0.4143], ["O", 0.6568, 0.0553, 0.4129], ["O", 0.9413, 0.6755, 0.54], ["O", 0.4238, 0.9861, 0.9584], ["O", 0.1455, 0.6748, 0.4334], ["O", 0.0996, 0.044, 0.7205], ["O", 0.8825, 0.9302, 0.7652], ["O", 0.9113, 0.3654, 0.9052], ["O", 0.9011, 0.1635, 0.7294], ["O", 0.3107, 0.2629, 0.6981], ["Al", 0.0011, 0.4332, 0.0039], ["Al", 0.8967, 0.9522, 0.2081], ["Al", 0.4588, 0.9012, 0.0802], ["Al", 0.6567, 0.3663, 0.2745], ["O", 0.8876, 0.0755, 0.2993], ["O", 0.5253, 0.8673, 0.8017], ["Al", 0.9254, 0.6553, 0.9687], ["Al", 0.9699, 0.0518, 0.8047], ["O", 0.3675, 0.3696, 0.4482], ["Al", 0.0565, 0.3304, 0.4407], ["O", 0.9838, 0.2632, 0.2016], ["Al", 0.6733, 0.5382, 0.4347], ["O", 0.5763, 0.6274, 0.9948], ["O", 0.7419, 0.4966, 0.2858], ["O", 0.9619, 0.6484, 0.2696], ["Al", 0.4923, 0.4105, 0.5144], ["Si", 0.1162, 0.1996, 0.9211], ["O", 0.6591, 0.9842, 0.6853], ["Al", 0.4074, 0.1501, 0.6534], ["O", 0.3201, 0.6686, 0.5897], ["O", 0.1784, 0.6957, 0.1952], ["Si", 0.3794, 0.3744, 0.7599], ["O", 0.7337, 0.7516, 0.6947], ["O", 0.3859, 0.9247, 0.2076], ["O", 0.0052, 0.7423, 0.0555], ["O", 0.0787, 0.2389, 0.5631], ["Al", 0.8313, 0.7902, 0.8026], ["O", 0.5208, 0.565, 0.4814], ["O", 0.2429, 0.1479, 0.906], ["O", 0.0967, 0.4734, 0.1315], ["Al", 0.2532, 0.6776, 0.3266], ["O", 0.922, 0.2598, 0.4166], ["Al", 0.1703, 0.191, 0.678], ["Al", 0.389, 0.1339, 0.9277], ["O", 0.3829, 0.6836, 0.8332], ["O", 0.4906, 0.1759, 0.3121], ["O", 0.7411, 0.7001, 0.1684], ["Si", 0.0421, 0.5943, 0.7825], ["O", 0.4139, 0.3441, 0.8937], ["O", 0.5458, 0.3486, 0.1636], ["O", 0.1625, 0.8711, 0.586], ["O", 0.0009, 0.4727, 0.4621], ["Al", 0.3013, 0.3874, 0.3219]]}, "structure_after_r2scan": {"lattice_angstrom": [[11.249, 0.093, 0.04], [0.093, 11.745, 0.119], [0.04, 0.119, 11.629]], "sites_fractional": [["O", 0.3544, 0.5239, 0.0389], ["O", 0.1596, 0.3311, 0.3316], ["O", 0.7888, 0.7437, 0.9445], ["O", 0.1058, 0.2962, 0.0197], ["Al", 0.44, 0.7022, 0.5066], ["O", 0.3026, 0.5336, 0.2828], ["O", 0.0194, 0.0959, 0.9414], ["Al", 0.8329, 0.5822, 0.1968], ["Al", 0.8027, 0.9848, 0.6457], ["Al", 0.4143, 0.3662, 0.0562], ["O", 0.638, 0.0879, 0.1282], ["Al", 0.5697, 0.0095, 0.8289], ["Al", 0.0045, 0.6158, 0.4156], ["O", 0.2661, 0.8882, 0.777], ["Al", 0.8972, 0.4701, 0.5917], ["O", 0.2748, 0.4723, 0.7545], ["Al", 0.7076, 0.7829, 0.2991], ["Al", 0.4276, 0.6416, 0.9736], ["Al", 0.9238, 0.2976, 0.7816], ["Al", 0.1232, 0.3229, 0.1751], ["O", 0.777, 0.5565, 0.5622], ["O", 0.8558, 0.0748, 0.535], ["O", 0.7503, 0.2606, 0.2588], ["O", 0.7325, 0.6916, 0.4156], ["Al", 0.3817, 0.8243, 0.8472], ["Al", 0.2356, 0.5276, 0.1413], ["O", 0.8343, 0.9628, 0.0838], ["O", 0.0371, 0.8669, 0.2269], ["O", 0.7977, 0.8793, 0.5351], ["O", 0.4413, 0.2138, 0.0572], ["O", 0.085, 0.2575, 0.7962], ["Al", 0.8038, 0.7244, 0.5507], ["O", 0.4818, 0.4008, 0.6687], ["Si", 0.2023, 0.9564, 0.6742], ["Si", 0.4375, 0.8804, 0.3166], ["O", 0.4953, 0.157, 0.5319], ["Al", 0.2944, 0.612, 0.7221], ["Al", 0.9122, 0.203, 0.5743], ["O", 0.878, 0.5349, 0.0613], ["O", 0.5639, 0.8231, 0.2949], ["O", 0.3854, 0.7895, 0.9974], ["O", 0.3661, 0.7644, 0.3748], ["O", 0.6955, 0.0269, 0.9129], ["O", 0.5217, 0.8053, 0.5612], ["O", 0.4785, 0.1292, 0.7845], ["Al", 0.5464, 0.1988, 0.1684], ["Si", 0.7009, 0.9969, 0.0478], ["O", 0.9388, 0.6855, 0.8108], ["O", 0.2792, 0.0674, 0.6282], ["O", 0.0541, 0.5465, 0.9155], ["O", 0.4312, 0.9838, 0.4043], ["O", 0.6134, 0.8774, 0.0631], ["Si", 0.5213, 0.094, 0.4124], ["Al", 0.1427, 0.7268, 0.5684], ["Si", 0.0493, 0.7408, 0.1801], ["O", 0.9913, 0.4886, 0.7059], ["Si", 0.8821, 0.2163, 0.2888], ["O", 0.141, 0.6591, 0.7158], ["O", 0.291, 0.3569, 0.1655], ["O", 0.8643, 0.3325, 0.638], ["O", 0.6229, 0.3987, 0.432], ["Al", 0.6044, 0.845, 0.671], ["Al", 0.671, 0.736, 0.0426], ["O", 0.812, 0.8862, 0.3108], ["Al", 0.7953, 0.9922, 0.4185], ["O", 0.6549, 0.0481, 0.4059], ["O", 0.9656, 0.6948, 0.5391], ["O", 0.4494, 0.0086, 0.9535], ["O", 0.1485, 0.6687, 0.4245], ["O", 0.095, 0.0421, 0.7213], ["O", 0.8852, 0.924, 0.7683], ["O", 0.901, 0.3597, 0.9097], ["O", 0.8895, 0.152, 0.7353], ["O", 0.308, 0.2617, 0.6937], ["Al", 0.9946, 0.4279, 0.0043], ["Al", 0.9081, 0.9527, 0.2123], ["Al", 0.4523, 0.9067, 0.0644], ["Al", 0.6561, 0.3759, 0.2831], ["O", 0.8925, 0.0766, 0.3005], ["O", 0.5229, 0.8635, 0.8007], ["Al", 0.9221, 0.651, 0.9683], ["Al", 0.9665, 0.0441, 0.8141], ["O", 0.3695, 0.3749, 0.4511], ["Al", 0.0565, 0.3294, 0.4419], ["O", 0.982, 0.2649, 0.2036], ["Al", 0.6792, 0.5474, 0.4398], ["O", 0.5727, 0.6351, 0.0083], ["O", 0.7453, 0.5023, 0.2919], ["O", 0.9648, 0.6464, 0.2675], ["Al", 0.4922, 0.4227, 0.518], ["Si", 0.1159, 0.1958, 0.9255], ["O", 0.6552, 0.9866, 0.6914], ["Al", 0.4101, 0.1491, 0.6506], ["O", 0.3089, 0.6716, 0.5841], ["O", 0.1861, 0.6856, 0.1868], ["Si", 0.3729, 0.372, 0.7562], ["O", 0.7313, 0.7512, 0.6945], ["O", 0.3811, 0.9169, 0.1951], ["O", 0.0062, 0.7351, 0.0523], ["O", 0.0759, 0.2375, 0.5656], ["Al", 0.8256, 0.7891, 0.8054], ["O", 0.5225, 0.5757, 0.4858], ["O", 0.2476, 0.1471, 0.9101], ["O", 0.0928, 0.4692, 0.1311], ["Al", 0.2607, 0.6709, 0.3217], ["O", 0.9184, 0.2609, 0.4192], ["Al", 0.1678, 0.1861, 0.6813], ["Al", 0.4009, 0.1561, 0.9238], ["O", 0.3815, 0.671, 0.8266], ["O", 0.4911, 0.1809, 0.3064], ["O", 0.7446, 0.7054, 0.1739], ["Si", 0.0378, 0.5871, 0.7823], ["O", 0.4058, 0.3358, 0.8904], ["O", 0.5487, 0.3594, 0.1686], ["O", 0.1544, 0.8723, 0.5796], ["O", 0.9968, 0.4711, 0.4657], ["Al", 0.3079, 0.3839, 0.3208]]}, "run_times": ["r²SCAN and HSE06 on the channel in our DFT code, 2 runs (3 to 12 atoms): 24 to 45 s each on 16 vCPUs (AMD EPYC, Intel Xeon).", "melt and quench of the film with PET-MAD, 16 runs (155 atoms): 1,679 to 3,395 s each on 4 vCPUs (AMD EPYC, Intel Xeon).", "relaxation of the sheet on the film with PET-MAD and D3, 16 runs (191 atoms): 512 to 1,064 s each on 4 vCPUs (AMD EPYC).", "r²SCAN+rVV10 relaxation of the stack in our DFT code, 16 runs (191 atoms): 76 to 175 s each on 16 vCPUs (AMD EPYC, Intel Xeon).", "melt, quench and vibrations of the glass with PET-MAD, on its energy's gradient, 6 runs (117 atoms): 5,749 to 5,872 s each on 4 vCPUs (AMD EPYC).", "r²SCAN relaxation of the glass in our DFT code, 6 runs (117 atoms): 71 to 146 s each on 16 vCPUs (AMD EPYC).", "levels of the glass in our DFT code, once with HSE06 and twice with dielectric-dependent PBE0, 6 runs (117 atoms): 137 to 496 s each on 16 vCPUs (AMD EPYC, Intel Xeon)."]}